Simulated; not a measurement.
{"formula": "Mg2FeRuGe2", "space_group": "Ibam", "property": "altermagnetism and spin splitting", "method": {"name": "r²SCAN", "program": "dft", "known_error": "Its classing of a given order agreed with a second analysis for all 137 antiferromagnets in our tests, so it is as sure as the calculated order and structure."}, "notes": ["The remaining notes are on the crystal's structure and ground state.", "r²SCAN puts the magnetic metals Cr, Fe and Co too low in energy beside many of their compounds, so one that has been made can seem unstable, most of all where that element is among its competing phases.", "r²SCAN can give a metal moments that are too large, or that the real one lacks, and can choose the wrong order."], "caution": "The crystal's structure or ground state is in some doubt; see the notes after the results.", "values": {"is_altermagnet": false, "largest_spin_moment_within_a_sphere_μB": 2.6}, "structure": {"cell": {"a": 5.492, "b": 12.565, "c": 5.798}, "sites": [["Mg", "8j", 0.2476, 0.3381, 0], ["Fe", "4a", 0, 0, 0.25], ["Ru", "4b", 0.5, 0, 0.25], ["Ge", "8j", 0.2495, 0.1184, 0]], "relaxed_in": "r²SCAN", "starting_structure": "a calculated one from the Alexandria database"}, "ground_state": {"method": "r²SCAN", "program": "dft", "energy_above_hull_meV_per_atom": 45, "magnetic_order": "antiferromagnetic"}, "notes_on_the_results": {"notes": ["In the calculated order, spins are opposed in all of the Fe–Fe pairs at 2.90 Å. The real crystal's pattern can be another.", "It isn't an altermagnet, since an inversion takes one spin's atoms to the other's, which makes the two spins' bands the same at every k-point. None of the orders that were searched is one.", "The remaining notes are on the crystal's structure and ground state.", "Against the structure on which the magnetic orders were first compared, the lowest one's relaxation strains the crystal by up to 1.3% and shifts atoms by up to 0.04 Å."]}}